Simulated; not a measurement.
{"formula": "Cu2CoTeO6", "space_group": "C2/c", "property": "magnetic ground state among collinear orders", "method": {"name": "r²SCAN+U (U = 2.3 eV on Co)", "program": "dft", "known_error": "On oxides and halides with a U in our tests, it told rightly whether a magnet has a net moment or is an antiferromagnet in 158 of 184, missed measured ordered moments by 0.3 μB on average, and gave an order to 10 of 11 that really have none. Its competing phases and elements may have used any of our builds. Put on one zero, their energies agreed within 0.13 meV per atom in nine of ten, but about one magnetic run in fifty ended in another state."}, "notes": ["The moments are spins alone, and a site's is that within a sphere whose radius is about 0.4 of its atom's shortest bond.", "A label such as O1 counts that element's sites, in the structure's order.", "The values with spin–orbit coupling rest on a further run, with no atom moved and the spins started along c. All the others leave it out.", "The polarisation is averaged over about 0.1 eV.", "r²SCAN binds monovalent Cu in oxides too weakly against divalent Cu and the metal, by about 0.1 eV for each Cu atom in our test against measurement. So it makes Cu₂O unstable against CuO and Cu, though the real one is stable."], "caution": "Some of these results are doubtful; see the notes after them.", "values": {"magnetic_order": "ferrimagnetic", "kind_of_order_is_decided_in_this_method": true, "net_moment_μB_per_formula_unit": 1.0, "magnetisation_T": 0.1, "site_moments_μB": {"Cu": -0.62, "Co": 2.48, "O1": -0.05, "O2": -0.04, "O3": -0.09}, "spin_polarisation_at_fermi_level_percent": 100, "whole_band_gap_of_the_insulating_spin_eV": 1.51, "with_spin_orbit": {"sizes_of_spin_moments_μB": {"Cu": 0.61, "Co": 2.48}, "net_spin_moment_μB_per_formula_unit": 1.01}, "without_it_on_the_same_k_points": {"sizes_of_spin_moments_μB": {"Cu": 0.62, "Co": 2.48}, "net_spin_moment_μB_per_formula_unit": 1.0}, "list_of_orders": [{"order": "parallel spins on Co with Cu opposed", "energy_meV_per_magnetic_atom": -43}, {"order": "spins opposed in none of the Co–Co pairs at 3.03 Å and all at 5.77 Å", "energy_meV_per_magnetic_atom": -37}, {"order": "spins opposed in all of the Co–Co pairs at 3.03 Å and all at 5.77 Å", "energy_meV_per_magnetic_atom": -25}, {"order": "parallel spins", "energy_meV_per_magnetic_atom": 0}]}, "structure": {"cell": {"a": 9.915, "b": 9.058, "c": 5.178, "beta": 105.32}, "sites": [["Cu", "8f", 0.1996, 0.1008, 0.3588], ["Co", "4e", 0, 0.4134, 0.25], ["Te", "4e", 0, 0.7672, 0.25], ["O", "8f", 0.1088, 0.4035, 0.6529], ["O", "8f", 0.1078, 0.2549, 0.1157], ["O", "8f", 0.121, 0.0911, 0.6569]], "relaxed_in": "r²SCAN+U (U = 2.3 eV on Co)", "starting_structure": "a calculated one from the Alexandria database"}, "ground_state": {"method": "r²SCAN+U", "program": "dft", "energy_above_hull_meV_per_atom": 98}, "notes_on_the_results": {"notes": ["By their coarse meshes of k-points, the list's energies can be several meV off.", "Spins are parallel out to 3.11 Å, and opposed in all of the Co–Cu pairs at 3.13 Å and in none of the Cu–Cu pairs at 3.17 Å.", "This is the lowest state found from 25 collinear starts. The list's distances and energies, per Cu or Co atom, are from rougher runs with fewer k-points, on one structure close to the final one. With the two compared states relaxed and with the full k-points, the best other state whose large spins aren't parallel lies 4.6 meV per Cu or Co atom higher. The gap depends on the magnetic order: on the k-points of the final runs in r²SCAN+U, an order with opposed spins at +4.6 meV per Cu or Co atom has a gap of about 0.3 eV, where the given order has none. The list leaves out further states, from −7.1 up.", "The electrons with a U may settle in several states, and this is the lowest that a search found in this cell.", "It is a half-metal, with its gap in the minority spin.", "The crystal comes out as a metal with its U, which suits insulators: a U favours moments, and an order of charges or orbitals that would open a gap can be missed."]}}